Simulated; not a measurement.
{"formula": "KRhF4", "space_group": "P2_1/c", "property": "spin–orbit splittings at the band edges", "method": {"name": "r²SCAN with spin–orbit coupling", "program": "dft", "known_error": "In our tests on 11 semiconductors with no atom heavier than tellurium, r²SCAN's split-off energies were typically 5% under the measured ones (in Carrier and Wei, arXiv:cond-mat/0403409), while its gaps are usually too narrow, and its spin splittings have had only one test against measurement (Sakano et al., arXiv:1205.3005)."}, "notes": ["The bands, and so the gap, were made self-consistent with spin–orbit coupling, with no atom moved.", "The crystal has an inversion, which with time reversal keeps every level twofold, so no band's spins are split.", "Coordinates of k are in the reciprocal axes of the conventional cell.", "The remaining notes are on the crystal's structure and ground state.", "In our tests on compounds of Rh, Ir, Pd, Pt or Au with oxygen or a halogen, the gap in r²SCAN was typically 30 to 50% narrower than HSE06's, which may itself be too wide."], "values": {"r²SCAN_gap_without_the_coupling_eV": 1.38, "r²SCAN_gap_with_the_coupling_eV": 1.32, "valence_top_at": "zone-boundary point k = (0.5, 0, 0)", "conduction_bottom_at": "Γ", "valence_spin_splitting_meV": 0, "valence_spin_splitting_coefficient_α_eV_Å": 0, "conduction_spin_splitting_meV": 0, "conduction_spin_splitting_coefficient_α_eV_Å": 0}, "structure": {"cell": {"a": 6.394, "b": 5.29, "c": 5.036, "beta": 92.74}, "sites": [["K", "2a", 0, 0, 0], ["Rh", "2d", 0.5, 0, 0.5], ["F", "4e", 0.2012, 0.0772, 0.5235], ["F", "4e", 0.4173, 0.6708, 0.6592]], "relaxed_in": "r²SCAN", "starting_structure": "a calculated one from the Alexandria database"}, "ground_state": {"method": "r²SCAN", "program": "dft", "energy_above_hull_meV_per_atom": 6, "magnetic_order": "none"}, "notes_on_the_results": {"notes": ["Without the coupling, neither edge is a threefold level that lies clear of the other bands, so no split-off energy is given."]}, "run_times": {"this_property": ["r²SCAN+SOC single point with band energies (12 atoms, 60 k-points, with a search for the band edges over many further k-points): 16 s on 16 vCPUs (Intel Xeon)."]}}